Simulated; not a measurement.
{"material": "amorphous In₅₆Ga₄₄ oxide", "family": "amorphous oxide semiconductors", "design": {"base": "In", "second": "Ga", "second_percent": 44, "third": null, "third_percent": 0, "fourth": null, "fourth_percent": 0}, "nominal_atomic_percent": {"Ga": 17.6, "In": 22.4, "O": 60.0}, "method": "One cell of this glass, which learned potentials quenched from the melt and DFT then relaxed. One cell's values scatter about the glass's. Springs kept the hot anions from pairing. So fast a quench leaves more disorder than a real glass has, and the composition may really crystallise or unmix. VASP then calculated the cells in r²SCAN+rVV10 at one k-point, without spin. A cell counts as relaxed if no force is over 0.15 eV/Å. A learned potential proposes how the ions follow a strain or a field, and directions in which it slides are pinned. That can leave one cell's modulus a fifth too high. The moduli are Voigt's averages, an upper bound. Neighbours are counted within 1.32 times the cation's usual distance to its three nearest anions, and their means are over the cations. The mean bond length averages each kind of bond's median. The formation energy is from the elements' crystals and molecules, whose runs had their own cutoff and k-meshes, with no correction. The electrons' responses are plain r²SCAN's. ε∞ is from our DFT code, by perturbation theory on a 3×3×3 mesh, with the cells as VASP had relaxed them. The ions' part of κ is VASP's, with Born charges from a finite field at one k-point. The spectrum is VASP's, of independent electrons on a 3×3×3 mesh, with the empty bands raised by HSE06's shift. Tauc's line is fitted where α is 30,000 to 200,000 per cm, and no gap is given where it ends well below the cells' lowest transitions. The index is at 633 nm, from our DFT code's ε∞, with that spectrum's dispersion.", "check_against_measurements": {"summary": "Against measurements on dense films and bulk glasses of oxides and oxynitrides, this method's mean error, and its root-mean-square error in a change, were: density 1% low and 5% (45 cases); Young's modulus 18% low and 21% (29 cases); index 1% high and 3% (34 cases); dielectric constant κ 3% low and 37% (76 cases); Tauc gap 13% low and 23% (31 cases, and 1 with no value). Over amorphous materials of all sorts, they were 1% high and 2% for 50 bond lengths, and 1% high and 13% for 53 coordination numbers. No formation energy or thermal conductivity was compared. Those cases had ε∞ from VASP's finite field at one k-point, so the index and κ with our DFT code's ε∞ haven't been compared with measurements.", "properties": {"density": {"bar": "met", "least_change_taken_as_resolved": "12%"}, "Young's modulus": {"bar": "missed, with an error in a change of 21% (23% among films), against a bar of 11% and 64% for predicting no change", "least_change_taken_as_resolved": "26%"}, "refractive index": {"bar": "missed, with an error in a change of 4.1% among films, against a bar of 3.5% and 19% for predicting no change", "least_change_taken_as_resolved": "7%"}, "dielectric constant κ": {"bar": "missed, with an error in a change of 37% (45% among films), against a bar of 15% and 90% for predicting no change", "least_change_taken_as_resolved": "57%"}, "mean bond length": {"bar": "missed, with an error in a change of 2.7% among films, against a bar of 2% and 22% for predicting no change", "least_change_taken_as_resolved": "4%"}, "mean coordination number": {"bar": "missed, with an error in a change of 13% (15% among films), against a bar of 10% and 69% for predicting no change", "least_change_taken_as_resolved": "17%"}}}, "atoms_in_the_cell": {"Ga": 18, "In": 22, "O": 60}, "density_g_per_cm3": 6.545, "youngs_modulus_gpa": 132.901, "mean_coordination": 5.45, "mean_bond_length_angstrom": 2.069, "formation_energy_ev_per_atom": -1.895, "static_dielectric_constant": 16.165, "refractive_index": 2.125, "bulk_modulus_gpa": 122.161, "shear_modulus_gpa": 50.392, "electronic_dielectric_constant": 4.298, "hse06_gap_between_levels_at_gamma_ev": 2.469, "failures": [], "structure_from_the_learned_potential": {"cubic_cell_side_angstrom": 10.66, "positions_angstrom": {"Ga": [[1.342, 9.459, 10.009], [8.335, 8.653, 4.245], [8.942, 5.292, 4.475], [5.358, 8.837, 3.312], [1.679, 6.81, 0.638], [6.375, 6.322, 8.59], [8.713, 2.646, 3.467], [3.112, 9.851, 1.912], [3.254, 1.54, 10.284], [5.694, 0.873, 8.66], [3.984, 6.22, 2.731], [3.166, 1.609, 3.907], [9.25, 8.934, 1.06], [2.614, 0.696, 7.182], [3.396, 6.917, 8.478], [0.752, 7.639, 3.302], [8.255, 8.176, 7.496], [0.218, 2.585, 6.186]], "In": [[6.137, 8.589, 0.07], [7.419, 3.454, 10.581], [0.225, 10.6, 3.883], [5.111, 3.321, 2.352], [0.571, 3.574, 9.215], [6.02, 5.941, 5.482], [5.393, 9.118, 6.902], [8.979, 0.692, 9.664], [0.497, 1.636, 1.279], [9.611, 6.564, 9.47], [5.698, 2.31, 5.368], [4.285, 4.752, 10.395], [10.06, 4.738, 1.265], [8.143, 4.115, 7.317], [1.449, 4.603, 3.706], [7.047, 6.09, 2.127], [6.82, 0.497, 2.107], [8.163, 0.558, 6.313], [0.59, 6.068, 6.607], [3.203, 3.714, 6.934], [3.043, 8.208, 5.241], [0.217, 9.534, 6.806]], "O": [[6.983, 9.661, 3.527], [10.528, 6.226, 4.659], [7.319, 9.012, 6.177], [7.756, 7.788, 1.233], [7.689, 7.647, 9.193], [9.404, 9.872, 5.224], [5.151, 9.963, 1.453], [1.757, 2.518, 10.524], [1.51, 2.505, 7.652], [5.68, 9.71, 8.951], [3.902, 1.441, 8.53], [8.497, 5.304, 0.105], [3.094, 5.627, 1.217], [1.408, 10.29, 8.302], [7.824, 6.867, 4.119], [0.654, 5.442, 10.265], [9.845, 8.798, 2.868], [10.043, 4.913, 7.954], [6.676, 4.458, 8.784], [7.966, 10.231, 0.531], [3.17, 4.987, 8.654], [2.347, 7.792, 9.79], [1.516, 4.289, 5.826], [1.085, 8.795, 4.793], [2.752, 10.506, 0.196], [3.444, 1.799, 5.767], [10.508, 8.1, 10.58], [5.12, 7.815, 4.938], [7.241, 2.476, 1.929], [10.63, 10.572, 0.183], [0.561, 6.224, 2.144], [0.512, 3.431, 2.286], [9.606, 2.666, 10.384], [3.491, 9.785, 6.597], [8.545, 4.55, 2.81], [9.626, 1.159, 2.734], [4.509, 2.665, 0.36], [7.547, 6.355, 7.029], [7.574, 1.692, 4.617], [10.074, 7.665, 7.486], [5.228, 7.43, 2.109], [1.916, 8.391, 1.849], [7.571, 4.388, 5.349], [5.081, 4.095, 6.225], [2.28, 7.155, 6.957], [5.027, 1.53, 3.473], [9.245, 2.266, 7.215], [5.39, 5.181, 3.489], [9.02, 10.112, 7.966], [4.99, 7.031, 7.413], [5.075, 6.771, 9.903], [1.953, 0.688, 2.782], [3.723, 9.624, 3.662], [3.152, 3.385, 3.357], [6.13, 0.846, 6.841], [10.004, 3.405, 4.722], [5.993, 4.68, 0.96], [2.59, 6.507, 3.918], [0.865, 0.82, 5.767], [7.098, 1.697, 9.461]]}}, "structure_relaxed_by_dft": {"cubic_cell_side_angstrom": 10.635, "positions_angstrom": {"Ga": [[1.331, 9.429, 9.975], [8.316, 8.62, 4.247], [8.918, 5.265, 4.482], [5.338, 8.848, 3.3], [1.677, 6.79, 0.641], [6.358, 6.31, 8.572], [8.701, 2.648, 3.441], [3.111, 9.828, 1.901], [3.255, 1.537, 10.262], [5.679, 0.889, 8.635], [3.97, 6.21, 2.723], [3.191, 1.528, 3.902], [9.239, 8.931, 1.051], [2.602, 0.704, 7.163], [3.399, 6.903, 8.46], [0.742, 7.603, 3.313], [8.247, 8.173, 7.493], [0.215, 2.587, 6.172]], "In": [[6.134, 8.584, 0.07], [7.391, 3.448, 10.567], [0.223, 10.566, 3.863], [5.084, 3.316, 2.341], [0.595, 3.575, 9.195], [6.004, 5.945, 5.477], [5.387, 9.123, 6.879], [8.959, 0.695, 9.628], [0.49, 1.629, 1.272], [9.588, 6.542, 9.433], [5.719, 2.346, 5.346], [4.284, 4.732, 10.349], [10.028, 4.723, 1.254], [8.108, 4.088, 7.315], [1.48, 4.562, 3.673], [7.021, 6.087, 2.142], [6.825, 0.513, 2.124], [8.155, 0.553, 6.291], [0.598, 6.043, 6.586], [3.194, 3.692, 6.917], [3.04, 8.19, 5.238], [0.235, 9.49, 6.781]], "O": [[6.979, 9.648, 3.522], [10.475, 6.262, 4.664], [7.302, 8.972, 6.148], [7.744, 7.772, 1.242], [7.654, 7.642, 9.186], [9.395, 9.843, 5.219], [5.133, 9.959, 1.459], [1.77, 2.535, 10.523], [1.512, 2.491, 7.642], [5.654, 9.698, 8.934], [3.891, 1.475, 8.497], [8.469, 5.292, 0.074], [3.086, 5.583, 1.214], [1.382, 10.284, 8.281], [7.777, 6.837, 4.13], [0.655, 5.43, 10.239], [9.827, 8.77, 2.864], [10.023, 4.878, 7.92], [6.617, 4.435, 8.77], [7.925, 10.213, 0.513], [3.128, 4.97, 8.631], [2.352, 7.782, 9.772], [1.514, 4.266, 5.793], [1.093, 8.78, 4.795], [2.743, 10.475, 0.177], [3.464, 1.787, 5.753], [10.492, 8.061, 10.559], [5.103, 7.813, 4.911], [7.237, 2.49, 1.916], [10.59, 10.532, 0.191], [0.569, 6.176, 2.151], [0.456, 3.396, 2.313], [9.597, 2.661, 10.365], [3.471, 9.753, 6.609], [8.518, 4.555, 2.795], [9.579, 1.129, 2.717], [4.541, 2.642, 0.35], [7.562, 6.32, 7.028], [7.574, 1.68, 4.598], [10.065, 7.635, 7.485], [5.2, 7.433, 2.089], [1.935, 8.35, 1.873], [7.517, 4.351, 5.344], [5.055, 4.111, 6.212], [2.269, 7.151, 6.949], [5.061, 1.522, 3.46], [9.222, 2.246, 7.212], [5.37, 5.166, 3.493], [8.998, 10.07, 7.95], [4.991, 7.017, 7.365], [5.025, 6.765, 9.865], [1.934, 0.677, 2.746], [3.707, 9.676, 3.688], [3.141, 3.317, 3.321], [6.121, 0.851, 6.81], [9.953, 3.431, 4.728], [5.971, 4.691, 0.962], [2.582, 6.478, 3.932], [0.869, 0.837, 5.727], [7.097, 1.716, 9.417]]}}, "run_times": ["r²SCAN response to a field in our DFT code, 4 runs (100 atoms): 26 to 31 s each on one H100."]}